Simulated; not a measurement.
{"step": "Cu(cyclo[CCHCHCHCH])(P(CH3)3)* → Cu(P(CH3)3)* + cyclo[CCHCHCHCH]*", "face": "Cu(111)", "about": "Part of a network of reactions for the thermal atomic layer deposition of Cu on itself. The slab was cut from the crystal at rev-vdW-DF2's lattice (a = 3.608 Å), and is 6.2 Å thick, with its lowest 50% of atoms held. In rev-vdW-DF2's tests of this slab with Cl, CO and an adatom, a finer k-mesh than the energies' moved an energy of adsorption by up to 0.02 eV (1.4%), a wider cell (where the site was the same) by 0.03 eV (2.2%), and more held layers by 0.04 eV (3.0%), where the percentages are of those energies' mean size.", "method": "Plane-wave PAW DFT in our DFT code. rev-vdW-DF2 made the structures and vibrations, from starts that learned potentials proposed, and r²SCAN+rVV10, optB88-vdW and RPBE are single points on those structures. optB88-vdW is close kin to rev-vdW-DF2, so their agreement shows little, and RPBE has no dispersion, so it binds large fragments too weakly. A star marks what is adsorbed. Each fragment is alone in its cell on a clean face, where a film that grows is crowded and rough. Energies are electronic, with no zero-point energy unless they say so. The slab is Cu100, with its lowest 50 atoms held, in a cell of 1.41 nm² by 25 Å, with a dipole correction. Its k-mesh is 2×2 shifted for structures and 3×3 shifted for energies, which are extrapolated from a Gaussian smearing of 0.2 eV. Each energy had a search for lower electronic states. rev-vdW-DF2's also tested for a magnet, and the other methods have spin only where it found one. Wavenumbers are with the slab held still, so by the reduced mass the stretch of a bond to one of its atoms is too low, by up to about half where that atom is much the lighter. Reactants and products are each at their lowest found, and apart, from runs that aren't among those timed here. Atoms count as bonded within 1.22 times the sum of their covalent radii plus 0.1 Å, and hollows of different stacking aren't told apart.", "search": "The learned potential PET-MAD began 32 scans, and refined the lowest, which it also tried at 24 other places. Another learned potential climbed from 32 copies of the lowest tops. DFT tried 4 of the lowest paths, and a lower one may exist. Moves between sites and conformers are taken to be faster than the step. One calculator jumped between all these structures, which is the likely cause of any warning on its trajectory's energy.", "known_errors": ["Against 15 barriers of small molecules on Ru, Rh, Ir and NiAl, derived from measurements (three are those of functionals that match molecular beams, one of them RPBE), the mean absolute error was 0.41 eV (46% of the mean size) in rev-vdW-DF2, 0.50 (55%) in r²SCAN+rVV10, 0.35 (39%) in optB88-vdW and 0.16 (18%) in RPBE. On average rev-vdW-DF2 put the 7 from the gas 0.56 eV (77%) too low, the 5 splittings on the surface 0.29 eV (31%) too low and the 3 recombinations 0.28 eV (22%) too high. In rev-vdW-DF2, 29 differences between them of over 0.2 eV (0.87 on average) were 58% off, and 86% had the right sign. So rev-vdW-DF2 missed our pass mark (0.2 eV and 25%, with differences under 50% off and 85% right in sign). RPBE met it. Trends between faces are barely tested. No measured case had a halogen, a precursor or a large ligand, or was on Mo or a silicide.", "In all 26 whole reactions that were checked against tabulated enthalpies (of metal halides, carbonyls and RuO₄), all four methods put the way from the gaseous precursor to the film too far uphill, by a mean 1.6 to 1.9 eV a molecule (47% to 57% of the mean size). Their spread doesn't show this error, and how it's shared among the steps is unknown.", "A random 162 steps were searched again on PET-MAD alone, about three times as hard and from another seed. In rev-vdW-DF2 its top was over 0.1 eV lower (about 14% of a typical barrier) in 24, and that much higher in 11. Only 10 of the lower ones were converged saddles that lead to the products, and those were at most 0.5 eV lower.", "As a test of the program alone, VASP made r²SCAN+rVV10 single points on the same structures for 1099 steps of smaller fragments without spin. Its barriers differed from our DFT code's by a mean 0.004 eV (0.6% of their mean size), and by at most 0.03."], "outcome": "The top is a saddle that was converged on DFT's forces, with a negative curvature along its mode. DFT relaxations from its two sides gave the structures before and after it. Those could stop at 0.05 eV/Å, so either may be a shelf and no true minimum.", "top_above_the_reactants_eV": {"rev-vdW-DF2": 0.72, "r²SCAN+rVV10": 0.81, "optB88-vdW": 0.67, "RPBE": 0.47, "range": "0.34 eV, 51% of their mean size (0.14 eV without RPBE)"}, "reaction_energy_eV": {"rev-vdW-DF2": 0.83, "r²SCAN+rVV10": 0.89, "optB88-vdW": 0.83, "RPBE": 0.63, "range": "0.26 eV, 33% of their mean size (0.06 eV without RPBE)", "signs": "agree"}, "rates": {"about": "By transition-state theory, at kT/h over the highest in free energy of the top and the two sides, with no tunnelling, diffusion or count of equivalent paths. Where two fragments meet, a constant is per site, and is to be multiplied by both coverages. The adsorbate's atoms vibrate harmonically on a rigid slab, with imaginary modes and those under 50 cm⁻¹ raised to that, which understates the entropy of what is loosely bound.", "°C": [200, 300, 400], "forward": {"rev-vdW-DF2_zero_point_change_to_the_top_eV": -0.02, "rev-vdW-DF2_prefactor_over_the_top_at_300_°C_per_s": "4.4e+12", "log10_rate_constant_per_s": {"rev-vdW-DF2": [4.5, 6.1, 7.3], "r²SCAN+rVV10": [3.9, 5.6, 6.8], "optB88-vdW": [4.5, 6.1, 7.3], "RPBE": [6.6, 7.9, 8.8], "range": [2.7, 2.3, 2.0], "range_without_RPBE": [0.6, 0.5, 0.5]}}, "backward": {"rev-vdW-DF2_zero_point_change_to_the_top_eV": 0.0, "rev-vdW-DF2_prefactor_over_the_top_at_300_°C_per_s": "2.7e+12", "log10_rate_constant_per_s": {"rev-vdW-DF2": [13.0, 13.1, 13.1], "r²SCAN+rVV10": [13.0, 13.1, 13.0], "optB88-vdW": [13.0, 13.1, 13.1], "RPBE": [13.0, 13.1, 13.1], "range": [0.0, 0.0, 0.1], "range_without_RPBE": [0.0, 0.0, 0.1]}}}, "in_rev-vdW-DF2": {"apart": {"Cu(cyclo[CCHCHCHCH])(P(CH3)3)*": "Cu to 3 Cu; C to 1 Cu (×3)", "Cu(P(CH3)3)*": "Cu to 3 Cu", "cyclo[CCHCHCHCH]*": "C to 2 Cu; C to 1 Cu (×2)"}, "along_the_path": {"before": {"eV_against_the_top_on_the_structures_mesh": -0.7, "parting_Cu1–C15_Å": 1.95, "bonded": "Cu to 2 Cu; C to 1 Cu (×3)"}, "top": {"eV_against_the_top_on_the_structures_mesh": 0.0, "parting_Cu1–C15_Å": 3.28, "bonded": "Cu to 3 Cu; C to 3 Cu; C to 1 Cu (×2)"}, "after": {"eV_against_the_top_on_the_structures_mesh": -0.04, "parting_Cu1–C15_Å": 4.14, "bonded": "Cu to 3 Cu; C to 3 Cu; C to 1 Cu (×2)"}}, "at_the_top": {"bonds_to_the_slab_Å": {"Cu1–Cu(s)": [2.38, 2.39, 2.63], "C15–Cu(s)": [1.95, 2.35, 2.36], "C16–Cu(s)": [2.16], "C22–Cu(s)": [2.15]}, "own_bonds_Å": {"Cu1–P6": 2.2, "C2–P6": 1.83, "P6–C7": 1.83, "P6–C11": 1.83, "C15–C16": 1.45, "C16–C18": 1.44, "C18–C20": 1.39, "C15–C22": 1.45, "C20–C22": 1.44}, "bader_charge_e": -0.3, "bader_charges_e": {"Cu1": 0.12, "C2": -0.54, "P6": 1.58, "C7": -0.53, "C11": -0.54, "C15": -0.33, "C16": -0.17, "C18": -0.07, "C20": -0.07, "C22": -0.16}, "work_function_eV": {"clean": 5.04, "with_it": 3.85}, "d_band_centre_of_the_bonded_atoms_when_clean_eV": -2.45, "largest_move_of_a_slab_atom_Å": 0.24, "wavenumbers_cm-1": "27i 27 37 45 61 82 85 109 124 139 153 158 182 204 206 209 226 240 242 297 342 580 584 647 663 707 714 718 739 770 805 809 824 826 852 933 934 940 991 1000 1036 1089 1105 1243 1260 1268 1270 1289 1352 1394 1398 1406 1409 1413 1417 1424 2935 2937 2942 3020 3022 3024 3031 3035 3037 3041 3044 3105 3122", "structure_Å": "Cu1 0.00 0.00 1.90; C2 1.41 -0.55 4.96; H3 0.70 -1.37 5.17; H4 1.75 -0.11 5.90; H5 2.27 -0.98 4.42; P6 0.61 0.70 3.89; C7 -0.70 1.42 4.95; H8 -0.28 1.79 5.90; H9 -1.46 0.66 5.16; H10 -1.18 2.25 4.42; C11 1.85 2.03 3.79; H12 2.73 1.67 3.23; H13 1.43 2.88 3.23; H14 2.16 2.36 4.79; C15 2.84 -1.63 1.69; C16 4.07 -1.02 2.19; H17 4.26 0.05 2.24; C18 4.78 -1.99 2.98; H19 5.71 -1.80 3.50; C20 4.06 -3.18 2.98; H21 4.32 -4.09 3.51; C22 2.87 -2.99 2.19; H23 1.99 -3.63 2.26; Cu(s) -0.76 -1.11 -0.06; Cu(s) 0.58 1.22 -0.07; Cu(s) 1.75 -1.00 0.20; Cu(s) 4.44 -1.04 0.06; Cu(s) 3.12 -3.33 0.07"}}, "notes": ["Whatever has over nine atoms other than H is in a wider cell than the rest. Each energy is taken against its own cell's clean slab.", "In rev-vdW-DF2, r²SCAN+rVV10, optB88-vdW, RPBE the top lies below the reactants or the products, so the barrier is only the rise to the higher of those."], "doubts": ["Some of these results are doubtful; see the notes after them."], "notes_on_the_results": {"doubts": ["Cu(cyclo[CCHCHCHCH])(P(CH3)3)* has a ring that lies on the slab, and holds its Cu by only one carbon, so it's well on the way to splitting."]}, "run_times": ["a search for a fragment's poses with the learned potential PET-MAD (123 atoms): 1,741 s on 16 vCPUs (AMD EPYC).", "a search for a step's saddles with the learned potential PET-MAD (123 atoms): 1,967 s on 16 vCPUs (Intel Xeon).", "rev-vdW-DF2 search for a saddle and its ends in our DFT code, with the learned potential PET-MAD choosing the steps, 2 runs (123 atoms): 1,581 to 1,650 s each on 16 vCPUs (AMD EPYC, Intel Xeon).", "rev-vdW-DF2 relaxation of a slab in our DFT code (100 atoms): 52 s on 16 vCPUs (AMD EPYC).", "rev-vdW-DF2 single point on a slab in our DFT code, with a search for lower electronic states, 3 runs (100 to 123 atoms): 39 to 812 s each on 16 vCPUs (AMD EPYC, Intel Xeon).", "r²SCAN+rVV10 single point on a slab in our DFT code, with a search for lower electronic states, 2 runs (100 to 123 atoms): 264 to 282 s each on 16 vCPUs (AMD EPYC).", "optB88-vdW single point on a slab in our DFT code, with a search for lower electronic states, 2 runs (100 to 123 atoms): 112 to 194 s each on 16 vCPUs (AMD EPYC, Intel Xeon).", "RPBE single point on a slab in our DFT code, with a search for lower electronic states, 2 runs (100 to 123 atoms): 118 to 126 s each on 16 vCPUs (Intel Xeon).", "searches for saddles and their ends with a learned potential, and not DFT (123 atoms): 27 s on one shared H100.", "rev-vdW-DF2 force constants of an adsorbate by finite differences in our DFT code, 4 runs (123 atoms): 1,160 to 3,062 s each on 16 vCPUs (AMD EPYC, Intel Xeon)."]}